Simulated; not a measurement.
{"formula": "RbPt2S3", "space_group": "R-3m", "property": "point defect", "of": {"defect": "Br on S's site"}, "method": {"name": "HSE06 supercell at one k-point, with the atoms held where r²SCAN left them after a search in PBEsol, and corrected for its size", "program": "VASP 6.6.1, with our DFT code for the band gap and the permittivities, and pydefect 0.10.1 for the correction"}, "notes": ["Charges from +1 to −1 were calculated, in a supercell of 48 atoms whose images lie 10.6 Å apart. There, at one mean-value k-point, away from Γ, VASP relaxed ten defect structures with PBEsol, and then, with r²SCAN, the best at each charge that the defect held. A relaxation stops, often at its first step in the second functional, once it is predicted to gain under 4 meV more in the first or 8 meV in the second, and that gain is counted. One that runs out of steps may have up to 50 meV left. The size correction (after Kumagai and Oba) uses a static permittivity of 5.3 to 12.5 by axis.", "Only the nearest neighbours are listed, so longer bonds may be left out.", "The remaining notes are on the crystal's structure and ground state.", "The gap in r²SCAN is typically 20 to 30% too narrow, by our tests.", "With spin–orbit coupling a gap in r²SCAN is usually too narrow, so it needn't be nearer the real one than the gap without."], "values": {"host_band_gap_eV": 2.17, "stable_charges": [1, 0, -1], "transition_levels": [{"charges": "+1/0", "above_valence_band_eV": 1.2, "below_conduction_band_eV": 0.97}, {"charges": "0/-1", "above_valence_band_eV": 1.86, "below_conduction_band_eV": 0.31}]}, "structure": {"cell": {"a": 7.096, "c": 20.192}, "sites": [["Rb", "6c", 0, 0, 0.194], ["Pt", "3a", 0, 0, 0], ["Pt", "9e", 0.5, 0, 0], ["S", "18h", 0.1628, 0.8372, 0.6086]], "relaxed_in": "r²SCAN", "starting_structure": "a calculated one from the Materials Cloud three-dimensional crystals database, as copied in the data set Massive Atomic Diversity"}, "ground_state": {"method": "r²SCAN", "program": "our DFT code", "energy_above_hull_meV_per_atom": 0, "magnetic_order": "none"}, "notes_on_the_results": {"notes": ["VASP then ran HSE06 on three of the defect's structures and on the perfect cell, with the atoms held. Those are the states that were stable in r²SCAN or might become so, and the hybrid hasn't tested any other charge. The valence-band top is the perfect cell's highest level, moved by r²SCAN's step from its k-point to the true top, and the gap of 2.2 eV is HSE06's by our DFT code. These values leave out spin–orbit coupling, which narrows the ground state's gap by 0.10 eV.", "As the Fermi level rises through the gap, the defect's charge goes from +1 to 0, then −1. (+1/0) lies 1.20 eV above the valence-band top and 0.97 eV below the conduction-band bottom. (0/−1) lies 1.86 eV above the valence-band top and 0.31 eV below the conduction-band bottom.", "Counting from the valence-band top, the study from r²SCAN's energies, in the same gap, has (+1/0) at 1.23 eV; (0/−1) at 1.86 eV.", "At a charge of +1, it has 3 Pt at 2.54 to 2.67 Å, where S had 3 Pt at 2.34 to 2.40 Å, and lies 0.4 Å off the site. At a charge of 0, with one unpaired electron and 82% of the atoms' spin on one Pt and one S, it has 2 Pt at 2.53 Å, where S had 3 Pt at 2.34 to 2.40 Å (of which 1 Pt is now 3.09 Å away), and lies 0.7 Å off the site. At a charge of −1, it has 2 Pt at 2.55 Å, where S had 3 Pt at 2.34 to 2.40 Å (of which 1 Pt is now 3.25 Å away), and lies 0.9 Å off the site."], "on_the_method": {"known_error": "Twenty donors' levels were 0.13 eV from measured ones on average, but the eight deeper than 0.1 eV were 0.3 off and the worst 1.2."}}, "run_times": {"this_property": ["Our DFT code, r²SCAN single point (12 atoms, 50 k-points): 7 s on 4 vCPUs (AMD EPYC).", "Our DFT code, HSE06 single point with band energies (12 atoms, 4×4×4 k-mesh, bands at 1 k-point): 53 s on 16 vCPUs (AMD EPYC).", "Our DFT code, r²SCAN single point with band energies (12 atoms, 4×4×4 k-mesh, bands at 4 k-points): 9 s on 4 vCPUs (AMD EPYC).", "Our DFT code, r²SCAN DFPT Γ-point phonons, permittivity and Born charges with their ground state (12 atoms, 108 k-points, further k-points of its own for the field's response): 54 s on 16 vCPUs (AMD EPYC).", "pydefect, finite-size charge corrections, 11 runs: 2 to 3 s each on 4 vCPUs (AMD EPYC), summing to 27 s.", "Its runs, timed or not, include those on the perfect crystal, and the semilocal search for the defect's structures."]}}